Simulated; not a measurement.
{"formula": "Sr2Hf7O16", "space_group": "R-3", "property": "spin–orbit splittings at the band edges", "method": {"name": "r²SCAN with spin–orbit coupling", "program": "dft", "known_error": "In our tests on 11 semiconductors with no atom heavier than tellurium, r²SCAN's split-off energies were typically 5% under the measured ones (in Carrier and Wei, arXiv:cond-mat/0403409), while its gaps are usually too narrow, and its spin splittings have had only one test against measurement (Sakano et al., arXiv:1205.3005)."}, "notes": ["The bands, and so the gap, were made self-consistent with spin–orbit coupling, with no atom moved.", "The crystal has an inversion, which with time reversal keeps every level twofold, so no band's spins are split.", "Coordinates of k are in the reciprocal axes of the conventional cell.", "The remaining notes are on the crystal's structure and ground state.", "The gap in r²SCAN is typically 20 to 30% too narrow, by our tests."], "values": {"r²SCAN_gap_without_the_coupling_eV": 5.02, "r²SCAN_gap_with_the_coupling_eV": 5.01, "valence_top_at": "zone-boundary point k = (0, 0, 1.5)", "conduction_bottom_at": "near k = (0.29, 0.37, 0.67)", "valence_spin_splitting_meV": 0, "valence_spin_splitting_coefficient_α_eV_Å": 0, "conduction_spin_splitting_meV": 0, "conduction_spin_splitting_coefficient_α_eV_Å": 0}, "structure": {"cell": {"a": 6.376, "c": 26.664}, "sites": [["Sr", "6c", 0, 0, 0.3337], ["Hf", "3a", 0, 0, 0], ["Hf", "18f", 0.0022, 0.3703, 0.8848], ["O", "6c", 0, 0, 0.2362], ["O", "6c", 0, 0, 0.4296], ["O", "18f", 0.0053, 0.2785, 0.9574], ["O", "18f", 0.0129, 0.2864, 0.1367]], "relaxed_in": "r²SCAN", "starting_structure": "a calculated one from the Materials Project"}, "ground_state": {"method": "r²SCAN", "program": "dft", "energy_above_hull_meV_per_atom": 4, "magnetic_order": "none"}, "notes_on_the_results": {"notes": ["Without the coupling, neither edge is a threefold level that lies clear of the other bands, so no split-off energy is given."]}, "run_times": {"this_property": ["r²SCAN+SOC single point with band energies (25 atoms, 32 k-points, with a search for the band edges over many further k-points): 23 s on 16 vCPUs (AMD EPYC)."]}}